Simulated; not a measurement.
{"formula": "MgF2", "space_group": "Pbcn", "property": "self-trapping of a carrier as a small polaron", "of": {"carrier": "electron"}, "method": {"name": "r²SCAN supercell at one k-point, searched from several distortions in PBEsol, with the carrier's self-interaction avoided by taking its energy from an orbital of the distorted, neutral cell and its forces from a run with a twentieth of it", "program": "VASP 6.6.1, with our DFT code for the permittivities", "known_error": "In 34 cases in oxides and halides, of which only three were free holes, it agreed with measurement on whether a carrier traps itself."}, "notes": ["A starting distortion around a single atom was calculated for Mg, and for no other element.", "The remaining notes are on the crystal's structure and ground state.", "The gap of a halide in r²SCAN is typically 25 to 35% too narrow, by our tests."], "structure": {"cell": {"a": 4.582, "b": 5.554, "c": 5.045}, "sites": [["Mg", "4c", 0, 0.1565, 0.25], ["F", "8d", 0.2297, 0.1151, 0.5822]], "relaxed_in": "r²SCAN", "starting_structure": "a calculated one from the Materials Cloud three-dimensional crystals database, as copied in the data set Massive Atomic Diversity"}, "values": {"trapping_energy_eV": 0.0}, "ground_state": {"method": "r²SCAN", "program": "our DFT code", "energy_above_hull_meV_per_atom": 7, "magnetic_order": "none"}, "notes_on_the_results": {"notes": ["The supercell has 96 atoms, and its images lie 10.7 Å apart. In that cell, at one mean-value k-point, away from Γ, VASP relaxed two starting distortions with PBEsol, in which none bound the electron, and then the likeliest of them with r²SCAN. In r²SCAN, at that k-point, the undistorted cell's lowest empty orbital is 56% on F and 44% on Mg, counting only what lies within spheres about the atoms, which would miss much of it if it is s-like.", "No self-trapped electron was found. From the likeliest starting structure it spread too far to count as localised in both functionals, even when the forces that it exerts on the atoms were artificially increased. So the trapping energy is given as 0. A large polaron, wider than the cell, isn't ruled out.", "The remaining notes are on the crystal's structure and ground state.", "The crystal lies 7 meV per atom above another structure of this formula, one from the Materials Project in space group P4_2/mnm."]}, "run_times": {"this_property": ["Our DFT code, r²SCAN single point (12 atoms, 72 k-points): 3 s on 4 vCPUs (AMD EPYC 9R05).", "Our DFT code, r²SCAN DFPT Γ-point phonons, permittivity and Born charges with their ground state (12 atoms, 72 k-points, further k-points of its own for the field's response): 13 s on 16 vCPUs (AMD EPYC).", "pydefect, finite-size charge corrections: 3 s on 4 vCPUs (AMD EPYC)."]}}